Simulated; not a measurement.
{"formula": "MgCu2P2", "space_group": "P-3m1", "property": "optical response and colour of a metal", "method": {"name": "r²SCAN", "program": "dft", "known_error": "In our tests on 21 metals, its reflectance near 633 nm missed the measured one by 4 percentage points in the median, but by 19 to 28 in copper, TiN and AuAl₂, and in an earlier test by 38 in VN."}, "notes": ["The spectrum is that of independent particles, without local fields or spin–orbit coupling. The free electrons' damping isn't calculated, but taken as 0.1 eV. The transitions between bands are smeared by 0.1 eV, and their lifetimes, which would smooth peaks and dips, are left out.", "A reflectance is a flat surface's at normal incidence, and the colour is that of its mirror reflection in daylight. They and ε are means over polarisations. The film is free-standing and has that mean ε, and the sunlight is AM1.5G. The sphere is far smaller than the wavelength, and a value for a range is a mean over photon energy. The dip is the lowest clear local minimum from 390 to 750 nm, and its place is only rough.", "r²SCAN puts the filled d bands of Cu too high, so any transitions from them begin too low, in a true metal by some tenths of an eV.", "The lowest plasmon is taken as the first energy at which ε₁ rises through zero with an ε₂ under 2, or under 5 if that zero is sharp. The strongest peak of energy loss can lie far higher."], "values": {"unscreened_plasma_energy_of_free_electrons_eV": 5.51, "least_unscreened_plasma_energy_over_polarisations_eV": 3.9, "polarisation_of_plasmon_and_onset": "across c", "lowest_plasmon_eV": 2.66, "interband_onset_eV": null, "width_of_clear_window_above_plasmon_eV": 0.0, "reflectance_percent": {"450 nm": 17, "550 nm": 48, "633 nm": 60, "650 nm": 64}, "permittivity_at_633_nm": {"ε1": -6.1, "ε2": 4.2}, "dip_in_reflectance": {"wavelength_nm": 450, "reflectance_percent": 16}, "interband_ε2": {"0.5 eV": 40, "0.75 eV": 29, "1 eV": 18, "1.25 eV": 13, "1.5 eV": 9.7, "2 eV": 3.5, "3 eV": 3.5, "5 eV": 12}, "plasmonic_quality_−ε1/ε2_at_633_nm": 1.5, "colour_CIELAB": {"L*": 75, "a*": -4, "b*": 35, "C*": 35}, "sunlight_absorbed_by_an_opaque_piece_percent": 38, "daylight_through_a_10_nm_film_percent": 74, "width_of_hyperbolic_range_eV": 0.42, "absorption_of_a_small_sphere_in_water_um2_per_um3": {"400 to 700 nm": 33, "700 to 1350 nm": 7.1}, "mean_interband_ε2_from_800_to_2500_nm": 21}, "structure": {"cell": {"a": 3.727, "c": 6.5}, "sites": [["Mg", "1a", 0, 0, 0], ["Cu", "2d", "1/3", "2/3", 0.3852], ["P", "2d", "1/3", "2/3", 0.7448]], "relaxed_in": "r²SCAN", "starting_structure": "a calculated one from the Alexandria database"}, "ground_state": {"method": "r²SCAN", "program": "dft", "energy_above_hull_meV_per_atom": 95, "magnetic_order": "none"}, "notes_on_the_results": {"notes": ["The free electrons' plasma energy is 5.51 eV (6.2 across c and 3.9 along c). The plasmon is given for light polarised across c, where the crystal conducts best. With the transitions between bands, the lowest plasmon lies at 2.66 eV, where that polarisation's ε₁ rises through zero and ε₂, with the free electrons' part, is 1.5. By axis, the lowest plasmons are: 2.66 eV across c and 2.03 eV along c.", "Up to 8 eV, the mean ε₂ of the transitions between bands has a local peak of 12 at 5.2 eV. For light polarised across c, the ε₂ of the transitions between bands is already over 1 at 0.3 eV, the lowest energy that is looked at, so no onset is given. It is over 1 at the plasmon, so no clear window, in which it would stay under 1, opens there.", "At 633 nm, by axis, ε is −8.7 + 5.1i across c and −1.0 + 2.3i along c. Depending on the polarisation, it reflects 74% across c and 34% along c, a contrast of 40 points.", "Between 0.5 and 5 eV, a small sphere of it in water absorbs with its most prominent peak at 2.43 eV, where its cross-section for each volume is 73 μm² per μm³ and ε is −3.1 + 2.3i for the polarisation that absorbs most. The sphere's plasmon needs ε₁ near −3.5 and a small ε₂.", "From 2.13 eV to 2.55 eV the crystal is hyperbolic: ε₁ is negative for one polarisation and positive for another, and in both larger in size than ε₂. The loss matters least at 2.19 eV, where ε is −5.9 + 3.4i across c and 2.2 + 1.2i along c. Its lower end is set by the positive ε₁, and just beyond it ε is 1.3 + 1.4i along c. Its upper end is set by the negative ε₁, and just beyond it ε is −1.6 + 1.7i across c."]}, "run_times": {"this_property": ["r²SCAN single point with independent-particle optics (5 atoms, 972 k-points, 55 bands, k·p interpolation between the k-points): 55 s on 4 vCPUs (Intel Xeon)."]}}